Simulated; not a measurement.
{"formula": "Tl2MgPaSe4", "space_group": "P2/m", "property": "electric field gradients and quadrupole couplings", "method": {"name": "r²SCAN+rVV10", "program": "dft", "known_error": "In our tests on 74 crystals, none a known magnet or with a U, 83 quadrupole couplings lay typically 10% from the measured ones, but small ones can be far off, and in four salts with nearly degenerate d orbitals Fe's Mössbauer splittings were mostly 1.6 to 3 times too large."}, "notes": ["The gradients are for atoms at rest. Vzz is the tensor's principal value of largest size. A coupling is the size of eQVzz/h, for the isotope's tabulated quadrupole moment Q (Stone, IAEA, INDC(NDS)-0833, 2021). A site's number counts its element's sites in the structure's order.", "Spin–orbit coupling is left out, which can move the gradients at and beside Tl and Pa. In our tests it moved some heavy elements' by next to nothing, and Bi's in Bi₂Se₃ by over half.", "We haven't compared a gradient at Tl1 and Tl2 with measurement, so the known error doesn't cover it.", "The gradients are those of the magnetic state, whose order, uneven filling of the orbitals or slight distortion can give a site a gradient or an asymmetry that the structure's symmetry forbids. Where it makes a site's atoms differ, the largest is given. An NQR line leaves out the hyperfine field of that order, which would split it.", "The remaining notes are on the crystal's structure and ground state.", "A partly filled 5f shell has several states in r²SCAN, and a calculation can end in one that is up to 0.1 eV per atom above the lowest, with another gap and another ranking of the magnetic orders.", "r²SCAN+rVV10 can choose the wrong magnetic order, or give one to a crystal that really has none."], "caution": "Some of these results are doubtful; see the notes after them.", "structure": {"cell": {"a": 6.977, "b": 4.149, "c": 8.097, "beta": 107.41}, "sites": [["Tl", "1a", 0, 0, 0], ["Tl", "1e", 0.5, 0.5, 0], ["Mg", "1f", 0, 0.5, 0.5], ["Pa", "1g", 0.5, 0, 0.5], ["Se", "2m", 0.227, 0, 0.6971], ["Se", "2n", 0.2592, 0.5, 0.2923]], "relaxed_in": "r²SCAN+rVV10", "starting_structure": "a calculated one from the Alexandria database"}, "values": {"sites": {"Tl1": {"Vzz_1e21_V_per_m2": -7.81, "asymmetry": 0.15}, "Tl2": {"Vzz_1e21_V_per_m2": -6.44, "asymmetry": 0.34}, "Mg": {"Vzz_1e21_V_per_m2": 0.36, "asymmetry": 0.84, "Vzz_axis": "towards a neighbouring Se", "isotope": "25Mg", "quadrupole_coupling_size_MHz": 1.72, "highest_NQR_line_MHz": 0.468}, "Pa": {"Vzz_1e21_V_per_m2": null}, "Se1": {"Vzz_1e21_V_per_m2": -6.67, "asymmetry": 0.29}, "Se2": {"Vzz_1e21_V_per_m2": 4.61, "asymmetry": 0.49}}}, "ground_state": {"method": "r²SCAN+rVV10", "program": "dft", "energy_above_hull_meV_per_atom": null, "magnetic_order": "antiferromagnetic"}, "notes_on_the_results": {"notes": ["In 10²¹ V/m², Vzz comes out as −11.4 (asymmetry 0.67) at Pa. That isn't given as a value, since the f shell may be partly filled, and this calculation can't be relied on for which of its orbitals are filled.", "Where the asymmetry is near 1, Vzz's sign and axis say little.", "The remaining notes are on the crystal's structure and ground state.", "The ground state's moments on protactinium are the spins alone, without the orbital moments that spin–orbit coupling brings. The real moments on protactinium, and their order, may be quite different, or they may vanish.", "r²SCAN puts the filled 5f levels of protactinium too high and the empty ones too low, so the real gap may be much wider than r²SCAN's. The ground state leaves out spin–orbit coupling, which may narrow or close its gap.", "The f electrons can settle in several states here, and a plain start needn't reach the lowest. So after a first relaxation and search of the magnetic orders, the DFT code searched for it, on coarse settings and with no symmetry imposed. The r²SCAN+rVV10 structure and order were then found again, starting from that search's orbitals, which may have less symmetry than the structure that is given. A lower state may still exist, as in a larger cell. The crystal isn't compared with competing phases, since their orbitals weren't searched in that way. The ground state wasn't run with spin–orbit coupling, since such a run can't be started from chosen orbitals here."]}, "run_times": {"this_property": ["r²SCAN+rVV10 single point with electric field gradients (16 atoms, 96 k-points, spin-polarised): 34 min on 4 vCPUs (Intel Xeon)."]}}